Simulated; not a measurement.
{"film": "amorphous In–Ga oxide (In:Ga = 2:1)", "defect": "one added H", "method": "Plane-wave PAW DFT in VASP 6.6.1, with the potentials In_d, Ga_d_GW, Zn, O and H, at 450 eV, in a periodic amorphous cell of about 72 metal atoms, made self-consistent at the one k-point (¼, ¼, ¼). Each run begins with a rough one in PBEsol, which in a charged cell gives a BRMIX warning, as it starts from neutral atoms. Every run is a single point at a structure that r²SCAN relaxed in our DFT code, in a cell that a learned potential had quenched. A defect's structure is a minimum from a search about one site. It needn't be the lowest there, nor its charge the stable one. The cell has one defect for about 100 O, and a uniform background cancels any charge. Its O are matched to the perfect film's by the least movement, which also names any vacant site, and a distance from the defect is from the nearest of that site and its H. r²SCAN and LAK are meta-GGAs, and HSE06 is a screened hybrid. A quadrupole coupling, as NMR sees it, is C_Q = eQV_zz/h, where V_zz is the largest principal value in size of the electric field gradient at the nucleus, with the atoms at rest and no spin. η is that tensor's asymmetry, from 0 to 1, and near 1 the sign of C_Q means little. Q is 2.85783 for ²H, −25.58 for ¹⁷O, 772 for ¹¹⁵In, 107 for ⁷¹Ga and 122 for ⁶⁷Zn, in mb (Pyykkö, Mol. Phys. 116, 1328, 2018), the last good to 8%. The cores are frozen, so their polarisation is left out. The atoms described are any H, any hydroxyl's O, the nearest metal to any H on metal and, where electrons are trapped, the nearby metal or pair of metals whose spheres gain most s electrons in r²SCAN. Beside an H, those must also match the metals that hold the electrons in our DFT code. If that leaves no O or no metal, the most changed one is added, which is that within 4 Å whose 1s level the defect moves most, up or down. In, Ga and Zn count as bonded to O within 2.65, 2.35 and 2.5 Å, and to H within 2.45, 2.2 and 2.25, and H to O within 1.3.", "film's_making": "The film is modelled by 8 cubic, periodic and stoichiometric cells of 180 atoms, with no surface and no hydrogen of their own. A learned potential cooled each from a melt, at 10 K/ps from 1,900 to 700 K, at no pressure. r²SCAN relaxed the cells to zero pressure, though a cube keeps a shear stress of about 1 GPa, and aged them: it put a vacancy (neutral, and +2) or a proton at each O, or a hydride beside each metal atom, relaxed, undid that and relaxed again, and kept any form that was over 0.04 eV lower with no O–O or metal–metal bond. A wider search can still find lower ones. A sputtered or ALD film isn't made so, and its structure may differ.", "known_errors": "Against PySCF's r²SCAN with all electrons in 11 small molecules, the gradients at In, Ga and Zn were on average 10 to 12% too small with the usual potentials, and 2 to 4% with semicore ones, which free the next s and p shells. With either they were about 4% too small at O, and 3% too large at H. In four cells of amorphous InGaZnO₄, semicore potentials raised In's by 10%, Ga's by 9% and Zn's by 4%. No value here is corrected for that. In five defects' cells with the usual potentials, a cutoff of 600 eV or four k-points moved an element's in r²SCAN by under 1% on average. No larger cell was tried, and no second code has repeated a film.", "lab_check": "Against seven measured couplings of Zn, Ga and O in crystalline oxides and hydroxides, r²SCAN's median miss was 20%, which misses our bar of 15%, LAK's 20% and HSE06's 18%. r²SCAN's were 20 to 26% too small at three Ga, 43% at the one Zn, and up to 17% too large at three O. With semicore potentials, which we tried afterwards, its median miss was 18%. We found none at In or H, or in a film.", "series": "Quadrupole couplings: added H atoms in amorphous In–Ga oxide (In:Ga = 2:1)", "cell": {"name": "cell 8, site 99", "atoms_with_no_defect": "In48 Ga24 O108", "side_Å": 13.11, "film's_density_g/cm³": 6.44}, "charge": "+1", "hydrogen_is": "a hydroxyl", "atoms_within_4_Å_of_the_defect_or_described_below,_by_their_numbers_in_this_cell,_xyz_in_Å": "H 180: 0.00 0.00 0.00; O 128: 0.09 0.74 0.62; O 123: -1.10 -1.84 -0.58; O 127: 1.80 0.61 -1.57; In 16: 0.14 -0.29 2.52; In 43: 1.38 2.25 -0.20; In 13: -0.19 -1.34 -2.43; O 99: 0.86 -2.06 1.73; O 121: 1.42 -2.24 -1.20; Ga 60: 2.65 -0.85 -0.90; O 86: -1.95 -0.41 2.18; In 2: -2.75 -1.19 0.35; In 18: -2.09 1.62 -1.48; O 129: -3.01 0.93 0.25; O 77: -1.94 -0.13 -2.54; O 109: -0.39 2.97 -1.27; Ga 58: -2.25 1.60 1.82; In 27: 0.04 -3.30 0.26; O 105: -0.73 1.68 3.09; O 94: 3.42 -1.09 0.73; O 177: 2.09 0.19 3.21; O 140: 3.39 1.72 1.00", "about_this_form": ["The film doesn't go back once this defect is undone, so its changes include a lasting rearrangement."], "nuclei": [{"nucleus": "²H of atom 180", "is": "a hydroxyl's H", "neighbours_(and_how_many_O_each_metal_has)": "nearest O at 0.969 and 2.22 Å; its O has In at 2.15 Å (6 O), In at 2.16 Å (6 O)", "C_Q_MHz": {"r²SCAN": 0.29, "LAK": 0.29, "HSE06": 0.291}, "η": {"r²SCAN": 0.04, "LAK": 0.04, "HSE06": 0.04}}, {"nucleus": "¹⁷O of atom 128", "is": "a hydroxyl's O", "neighbours_(and_how_many_O_each_metal_has)": "In at 2.15 Å (6 O), In at 2.16 Å (6 O); H at 0.969 Å", "from_the_defect_Å": 0.97, "in_the_perfect_film": "Ga at 1.87 Å (5 O), In at 2.07 Å (6 O), In at 2.07 Å (5 O)", "moved_from_there_Å": 0.64, "in_the_perfect_film_in_r²SCAN": {"C_Q_MHz": 3.96, "η": 0.33}, "C_Q_MHz": {"r²SCAN": -6.78, "LAK": -7.12, "HSE06": -6.75}, "η": {"r²SCAN": 0.52, "LAK": 0.43, "HSE06": 0.57}}, {"nucleus": "¹¹⁵In of atom 18", "is": "the most changed metal within 4 Å", "neighbours": "O at 2.06, 2.08, 2.10, 2.18 and 2.18 Å; nearest metal Ga at 3.01 Å", "from_the_defect_Å": 3.03, "in_the_perfect_film": "O at 2.05, 2.07, 2.10, 2.18, 2.21 and 2.52 Å; nearest metal Ga at 2.97 Å", "moved_from_there_Å": 0.17, "in_the_perfect_film_in_r²SCAN": {"C_Q_MHz": 340, "η": 0.38}, "C_Q_MHz": {"r²SCAN": 337, "LAK": 333, "HSE06": 353}, "η": {"r²SCAN": 0.32, "LAK": 0.32, "HSE06": 0.32}}], "other_atoms_within_4_Å": {"columns": "the atom (and its neighbours), its distance from the defect in Å, C_Q in MHz in the perfect film in r²SCAN, the same here in r²SCAN, LAK and HSE06, and η here in r²SCAN", "rows": ["O 123 (In3) 2.22 4.64 4.43 4.01 4.75 0.50", "O 127 (In2Ga, was In3Ga) 2.47 -2.97 -3.05 -2.89 -3.15 0.61", "In 16 (6 O) 2.54 170 -112 -112 -119 0.93", "In 43 (6 O, was 5 O) 2.65 -186 -211 -209 -223 0.84", "In 13 (5 O, was 6 O) 2.78 -146 234 231 247 0.44", "O 99 (In2Ga, was In2Ga2) 2.83 2.85 5.84 5.38 6.09 0.24", "O 121 (In2Ga2) 2.91 -2.42 2.13 2.05 2.17 0.28", "Ga 60 (4 O, was 5 O) 2.92 21.4 -17.5 -17.5 -18.3 0.57", "O 86 (In3Ga) 2.96 -2.64 -2.30 -2.12 -2.44 0.34", "In 2 (5 O) 3.01 146 -144 -143 -152 0.86", "O 129 (In2Ga) 3.16 3.37 3.07 2.91 3.15 0.41", "O 77 (In2Ga) 3.20 3.77 3.50 3.21 3.67 0.63", "O 109 (In4) 3.26 -1.55 1.32 1.25 1.39 0.75", "Ga 58 (5 O) 3.31 15.4 16.8 17.0 17.3 0.68", "In 27 (6 O) 3.31 -225 -224 -224 -235 0.54", "O 105 (In3Ga) 3.59 1.62 1.55 1.45 1.65 0.67", "O 94 (InGa2) 3.67 6.26 5.75 5.45 5.91 0.45", "O 177 (InGa2) 3.84 -4.89 4.97 4.66 5.17 0.83", "O 140 (In2Ga) 3.93 4.44 4.46 4.19 4.66 0.60"]}, "run_times": ["r²SCAN ground state, with core levels and field gradients, in VASP, 2 runs (180 to 181 atoms): 670 to 782 s each on 16 vCPUs (AMD EPYC, Intel Xeon).", "LAK ground state, with core levels and field gradients, in VASP (181 atoms): 551 s on 16 vCPUs (AMD EPYC).", "HSE06 ground state, with core levels and field gradients, in VASP (181 atoms): 3,301 s on 16 vCPUs (Intel Xeon)."]}